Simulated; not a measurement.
{"material": "amorphous SiO₂/largely crystalline HfO₂ with an oxide layer of 50% Dy and 50% Ra", "family": "dipole layers between amorphous silica and largely crystalline hafnia", "design": {"dopant": "Dy", "codopant": "Ra", "share": 50}, "added_cations_1e14_per_cm2": {"Dy": 3.63, "Ra": 3.63}, "method": "Learned potentials made this structure. NEP89 quenched the two films, and PET-MAD relaxed them, and then, with every mass set to 25 u, melted the middle of the stack at 5000 K, held it at 3200 K for 4.5 ps, cooled it to 1400 K in 9 ps and then to 100 K, and relaxed it. r²SCAN in our DFT code at 500 eV (PAW, Γ point, dipole correction) then relaxed it for up to 12 steps, towards 0.12 eV/Å. Atoms tagged 0 stayed where the potentials put them, and those tagged 2 moved as one body. The undoped stacks' and crystalline oxides' values were calculated beforehand in our DFT code, with the same PAW files. A threshold shift is the vacuum step of a blank, which is the same stack with a layer of HfO₂, less this stack's. The learned potential is poor for open 4f shells, so it melted Y in place of Dy, and only the DFT relaxation tells the two apart. There Dy is trivalent, with its 4f electrons held in the core, so their levels are left out of the gap.", "check_against_measurements": "This method missed its check: for six elements, differences between mean shifts were 0.32 V off, where 0.25 was allowed and predicting no change gives 0.44. That supports a large change's direction, and not its size. The other quantities are unchecked. Measured with Dy alone, in other stacks: about −0.25 V from a 1 nm cap, of which an unknown share reached the interface (Van Elshocht et al., Journal of Vacuum Science and Technology B 27, 209, 2009). No measured shift was compared for Ra.", "limits": "There is no silicon channel, gate metal or fixed charge, and the layer was put at the interface by hand. The potentials have no explicit long-range electrostatics. PET-MAD's energies favour large dipoles more than r²SCAN's do, so it probably exaggerates differences between layers. The slab's free faces can set its gap. The melt's height is fixed by an assumed volume for each oxide, which the added thickness mostly repeats.", "note": "This is one small glass. Its step scatters from glass to glass by 0.6 to 1.2 V, depending on the layer, so only the mean of many is a prediction. A state's shares are as our DFT code divides it among the atoms, and another division would give other shares.", "caution": "Some of these results are doubtful; see the notes after them.", "zero_of_the_shifts": "The blank only adds HfO₂ to HfO₂, which should shift nothing, yet its vacuum step lies 0.26 ± 0.05 V from that of the stack with no layer, for an unknown cause. So the zero of these shifts is unsure by about that much, and those from the blank were mostly more negative than the measured ones.", "threshold_shift_of_all_cells_V": {"mean": -0.805, "standard_error": 0.084, "cells": 126, "mean_from_the_stack_with_no_layer": -0.534}, "r2SCAN": {"vacuum_step_hafnia_less_silica_eV": -1.511, "slab_gap_eV": 4.03, "highest_filled_state_shares": {"O": 0.96, "Si": 0.01, "Hf": 0.01, "Ra": 0.01, "Dy": 0.01}, "lowest_empty_state_shares": {"O": 0.45, "Si": 0.0, "Hf": 0.53, "Ra": 0.02, "Dy": 0.0}, "threshold_shift_V": 0.366, "largest_force_left_eV_per_angstrom": 0.073, "dopants": {"Dy": {"effective_coordination_number": 4.92, "oxygen_bond_angstrom": 2.243, "share_of_its_oxygens_on_Si": 0.74, "share_of_its_oxygens_on_Hf": 0.32}, "Ra": {"effective_coordination_number": 7.09, "oxygen_bond_angstrom": 2.856, "share_of_its_oxygens_on_Si": 0.42, "share_of_its_oxygens_on_Hf": 0.65}}, "Si_O_Si_bridges": 41, "oxygens_on_one_Si": 14, "O_O_bonds": 0}, "structure_from_the_learned_potentials": {"cell_angstrom": [10.5, 10.5, 30.0], "elements": "O O O O O O O O O Si O O Si Si O Si Si Si O O O O O O O Si O O O O O Si O O O O O O O O O O Si Si Si O Si O O O Si O O O Si Si O O Si Si Si O Si O Si Si O O Si O Si Si O Hf O O Hf Hf Hf O O Hf Hf O O O O Hf O O O O Hf Hf Hf Hf Hf O O O O Hf Hf O O O Hf O Hf O O O Hf Hf O O Hf O O Hf O Hf O O O Hf Hf O O O O O O Hf O O O O O O O O O O O O Ra Ra Dy Ra O O Dy O O Dy O O O O Ra Dy", "tags": "011011101101010001010010001001110010000111001101111111010001000001001111211122121221111211221111112221122222122211212222221212211111221222121111111111111111111111", "positions_angstrom": [[2.528, 2.356, 7.947], [2.662, 8.054, 11.048], [8.78, 6.729, 12.124], [9.384, 2.866, 5.674], [2.928, 0.197, 11.397], [4.208, 4.045, 14.351], [7.262, 0.303, 15.156], [5.701, 1.542, 8.333], [4.299, 2.15, 10.439], [1.471, 8.025, 9.999], [9.777, 0.232, 5.944], [0.354, 7.017, 10.52], [1.121, 2.605, 8.721], [8.678, 0.428, 14.299], [4.651, 5.591, 5.405], [5.046, 5.304, 8.559], [5.757, 1.38, 6.72], [9.741, 9.95, 9.952], [10.267, 6.33, 7.76], [9.376, 0.955, 10.446], [6.161, 8.542, 8.062], [0.676, 4.146, 8.565], [4.246, 8.924, 12.836], [8.3, 8.687, 6.393], [2.06, 7.514, 8.545], [2.782, 2.344, 6.329], [4.589, 1.451, 14.048], [6.246, 7.569, 5.619], [6.214, 5.723, 7.527], [7.206, 8.471, 13.04], [0.801, 9.516, 10.049], [9.98, 5.9, 11.274], [2.756, 3.814, 5.641], [6.211, 10.37, 6.245], [6.942, 2.067, 10.686], [10.495, 1.789, 7.88], [9.468, 9.701, 8.399], [2.093, 6.323, 6.236], [4.251, 1.66, 6.107], [4.8, 9.23, 10.201], [1.524, 2.169, 10.24], [6.812, 7.559, 10.476], [6.706, 8.83, 6.565], [8.045, 3.649, 6.261], [3.68, 9.248, 11.402], [8.012, 0.728, 12.79], [3.29, 5.213, 6.223], [6.323, 2.143, 16.893], [9.014, 2.963, 12.18], [4.735, 6.651, 9.397], [0.387, 5.276, 15.836], [5.642, 4.045, 9.397], [8.843, 9.052, 10.945], [10.26, 6.778, 15.882], [1.117, 7.121, 7.274], [8.348, 1.699, 11.475], [1.428, 1.684, 5.68], [7.371, 4.934, 5.433], [9.78, 4.975, 8.526], [2.884, 1.767, 11.069], [6.162, 5.963, 5.922], [6.855, 2.518, 6.284], [9.676, 9.382, 6.828], [8.59, 4.231, 7.701], [10.389, 1.69, 6.248], [5.612, 8.018, 9.491], [3.717, 4.89, 7.754], [0.492, 8.458, 6.583], [7.813, 8.021, 11.622], [9.223, 5.161, 10.031], [5.689, 2.445, 9.685], [3.46, 2.619, 13.933], [3.574, 9.123, 24.595], [6.731, 0.178, 17.189], [5.048, 6.994, 16.146], [3.265, 2.411, 19.99], [1.825, 2.722, 24.165], [1.825, 7.971, 24.163], [3.71, 5.436, 15.927], [7.076, 6.682, 24.532], [0.897, 1.661, 18.306], [3.574, 5.307, 23.064], [5.325, 7.97, 24.164], [9.629, 9.632, 14.389], [7.282, 5.366, 20.96], [2.107, 2.4, 14.812], [6.39, 3.13, 19.919], [0.078, 0.058, 23.064], [4.108, 7.864, 19.864], [2.812, 6.711, 17.326], [0.072, 3.873, 24.588], [5.324, 9.438, 22.775], [1.365, 1.706, 20.246], [5.113, 1.762, 20.493], [5.399, 6.266, 20.491], [6.977, 6.911, 17.21], [6.323, 3.866, 17.902], [8.556, 0.497, 17.684], [0.076, 6.684, 24.531], [3.576, 1.433, 24.537], [1.825, 4.187, 22.773], [5.627, 9.357, 20.164], [4.045, 8.272, 17.549], [8.827, 9.442, 22.771], [1.827, 1.46, 22.583], [8.828, 6.712, 22.577], [8.825, 2.72, 24.158], [0.076, 9.125, 24.589], [8.592, 3.734, 20.442], [7.072, 3.871, 24.584], [5.322, 1.459, 22.577], [7.076, 1.432, 24.528], [8.883, 7.088, 20.451], [2.042, 8.932, 20.395], [5.325, 6.71, 22.58], [6.057, 8.69, 18.191], [5.323, 2.721, 24.158], [8.824, 4.19, 22.77], [8.83, 1.462, 22.575], [0.074, 5.306, 23.063], [1.827, 6.709, 22.58], [7.075, 0.055, 23.062], [5.836, 5.799, 18.629], [3.575, 3.874, 24.591], [0.343, 7.839, 20.124], [7.074, 5.307, 23.063], [3.575, 0.056, 23.069], [9.871, 5.339, 20.66], [3.709, 10.315, 20.939], [6.907, 7.911, 20.669], [3.795, 5.286, 20.971], [2.416, 9.309, 18.481], [1.828, 9.435, 22.771], [8.826, 7.974, 24.16], [6.718, 0.293, 20.978], [3.575, 6.682, 24.535], [0.075, 1.432, 24.535], [5.322, 4.188, 22.769], [0.696, 10.401, 20.726], [7.075, 9.123, 24.588], [8.429, 3.652, 18.482], [4.608, 9.78, 16.271], [4.312, 4.082, 17.235], [8.542, 7.063, 18.515], [9.468, 1.724, 14.887], [9.841, 4.319, 14.999], [3.23, 1.586, 17.051], [6.926, 3.428, 14.224], [9.764, 2.553, 17.061], [1.756, 5.203, 19.323], [7.092, 5.032, 16.426], [0.328, 5.069, 12.301], [8.926, 7.63, 14.346], [0.526, 4.409, 17.216], [7.693, 8.245, 15.981], [0.375, 3.248, 13.397], [10.362, 2.852, 20.617], [2.714, 2.674, 12.428], [1.862, 5.317, 15.135], [5.341, 0.541, 18.858], [10.321, 9.005, 17.427], [5.484, 9.796, 14.203]]}, "structure_after_r2SCAN": {"cell_angstrom": [10.5, 10.5, 30.0], "elements": "O O O O O O O O O Si O O Si Si O Si Si Si O O O O O O O Si O O O O O Si O O O O O O O O O O Si Si Si O Si O O O Si O O O Si Si O O Si Si Si O Si O Si Si O O Si O Si Si O Hf O O Hf Hf Hf O O Hf Hf O O O O Hf O O O O Hf Hf Hf Hf Hf O O O O Hf Hf O O O Hf O Hf O O O Hf Hf O O Hf O O Hf O Hf O O O Hf Hf O O O O O O Hf O O O O O O O O O O O O Ra Ra Dy Ra O O Dy O O Dy O O O O Ra Dy", "tags": "011011101101010001010010001001110010000111001101111111010001000001001111211122121221111211221111112221122222122211212222221212211111221222121111111111111111111111", "positions_angstrom": [[2.528, 2.356, 7.947], [2.661, 8.065, 11.058], [8.771, 6.759, 12.093], [9.384, 2.866, 5.674], [2.913, 0.206, 11.39], [4.272, 4.065, 14.314], [7.356, 0.371, 15.072], [5.701, 1.542, 8.333], [4.327, 2.124, 10.444], [1.479, 8.028, 10.001], [9.777, 0.232, 5.944], [0.354, 7.027, 10.505], [1.121, 2.605, 8.721], [8.76, 0.476, 14.209], [4.651, 5.591, 5.405], [5.046, 5.304, 8.559], [5.757, 1.38, 6.72], [9.768, 9.964, 9.941], [10.267, 6.33, 7.76], [9.409, 0.982, 10.381], [6.161, 8.542, 8.062], [0.676, 4.146, 8.565], [4.284, 8.955, 12.81], [8.3, 8.687, 6.393], [2.06, 7.514, 8.545], [2.782, 2.344, 6.329], [4.639, 1.486, 13.968], [6.246, 7.569, 5.619], [6.214, 5.723, 7.527], [7.225, 8.523, 13.01], [0.824, 9.526, 10.03], [9.977, 5.92, 11.275], [2.756, 3.814, 5.641], [6.211, 10.37, 6.245], [6.975, 2.094, 10.654], [10.495, 1.789, 7.88], [9.468, 9.701, 8.399], [2.093, 6.323, 6.236], [4.251, 1.66, 6.107], [4.78, 9.236, 10.171], [1.538, 2.173, 10.232], [6.825, 7.586, 10.455], [6.706, 8.83, 6.565], [8.045, 3.649, 6.261], [3.682, 9.265, 11.394], [8.057, 0.756, 12.712], [3.29, 5.213, 6.223], [6.338, 2.162, 16.809], [9.089, 2.988, 12.118], [4.742, 6.649, 9.401], [0.471, 5.323, 15.844], [5.633, 4.048, 9.4], [8.867, 9.079, 10.933], [10.331, 6.816, 15.784], [1.117, 7.121, 7.274], [8.401, 1.738, 11.418], [1.428, 1.684, 5.68], [7.371, 4.934, 5.433], [9.78, 4.975, 8.526], [2.898, 1.777, 11.066], [6.162, 5.963, 5.922], [6.855, 2.518, 6.284], [9.676, 9.382, 6.828], [8.59, 4.231, 7.701], [10.389, 1.69, 6.248], [5.608, 8.024, 9.488], [3.717, 4.89, 7.754], [0.492, 8.458, 6.583], [7.823, 8.057, 11.6], [9.23, 5.17, 10.029], [5.702, 2.445, 9.682], [3.505, 2.658, 13.903], [3.743, 9.131, 24.52], [6.845, 0.214, 17.106], [5.16, 7.008, 16.119], [3.367, 2.392, 19.893], [1.994, 2.73, 24.09], [1.995, 7.98, 24.087], [3.794, 5.465, 15.887], [7.246, 6.69, 24.456], [0.986, 1.654, 18.17], [3.743, 5.316, 22.989], [5.494, 7.979, 24.088], [9.716, 9.686, 14.279], [7.429, 5.375, 20.893], [2.167, 2.425, 14.789], [6.452, 3.171, 19.822], [0.248, 0.066, 22.989], [4.25, 7.876, 19.786], [2.897, 6.788, 17.249], [0.242, 3.881, 24.513], [5.493, 9.446, 22.7], [1.447, 1.72, 20.083], [5.221, 1.781, 20.411], [5.573, 6.29, 20.411], [7.117, 6.931, 17.121], [6.41, 3.893, 17.803], [8.649, 0.576, 17.566], [0.245, 6.692, 24.456], [3.746, 1.441, 24.462], [1.995, 4.195, 22.698], [5.788, 9.381, 20.096], [4.174, 8.299, 17.487], [8.996, 9.45, 22.696], [1.996, 1.468, 22.508], [8.998, 6.721, 22.502], [8.994, 2.728, 24.083], [0.245, 9.133, 24.514], [8.737, 3.777, 20.32], [7.241, 3.879, 24.509], [5.491, 1.467, 22.502], [7.245, 1.44, 24.453], [9.06, 7.131, 20.361], [2.208, 8.958, 20.306], [5.494, 6.718, 22.504], [6.202, 8.72, 18.123], [5.492, 2.729, 24.083], [8.994, 4.198, 22.695], [9.0, 1.47, 22.5], [0.244, 5.315, 22.988], [1.997, 6.717, 22.504], [7.244, 0.063, 22.987], [6.006, 5.833, 18.557], [3.744, 3.882, 24.515], [0.496, 7.884, 20.059], [7.243, 5.315, 22.988], [3.744, 0.064, 22.993], [10.0, 5.368, 20.531], [3.884, 10.309, 20.884], [7.069, 7.943, 20.618], [4.001, 5.286, 20.919], [2.565, 9.388, 18.415], [1.997, 9.444, 22.696], [8.996, 7.982, 24.084], [6.877, 0.312, 20.909], [3.744, 6.69, 24.46], [0.245, 1.44, 24.459], [5.492, 4.196, 22.693], [0.861, 10.432, 20.676], [7.245, 9.131, 24.513], [8.518, 3.64, 18.384], [4.739, 9.793, 16.189], [4.374, 4.155, 17.227], [8.659, 7.131, 18.449], [9.549, 1.777, 14.76], [9.958, 4.282, 15.062], [3.412, 1.568, 16.988], [6.97, 3.335, 14.16], [9.905, 2.642, 16.942], [1.96, 5.251, 19.318], [7.194, 5.048, 16.337], [0.315, 5.129, 12.336], [9.024, 7.7, 14.282], [0.576, 4.538, 17.267], [7.781, 8.298, 15.89], [0.419, 3.27, 13.408], [10.498, 2.892, 20.542], [2.742, 2.711, 12.401], [1.936, 5.324, 15.13], [5.483, 0.561, 18.803], [10.446, 9.057, 17.364], [5.55, 9.89, 14.134]]}, "notes_on_the_results": {"known_limit": "Where our DFT code holds a lanthanide's 4f shell in the core, it uses pslibrary's PAW files with an added f projector. That projector was set by agreement with VASP, so a repeat in VASP isn't wholly independent. "}, "run_times": ["melt and quench of 2 cells with the learned potential PET-MAD, 64 runs (162 atoms): 3,016 to 5,166 s each on 4 vCPUs (AMD EPYC, Intel Xeon).", "r²SCAN relaxation in our DFT code, 126 runs (162 atoms): 286 to 3,027 s each on 16 vCPUs (AMD EPYC, Intel Xeon).", "HSE06 single point in our DFT code, 4 runs (162 atoms): 567 to 840 s each on 16 vCPUs (AMD EPYC)."]}